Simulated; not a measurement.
{"material": "amorphous W₅₁B₃₆Zr₁₃", "nominal_atomic_percent": {"B": 36.0, "W": 51.0, "Zr": 13.0}, "how_its_cells_were_made": "The learned potential PET-MAD-S 1.6 cooled 6 melts of about 100 atoms (starting temperature 4500 K) at 120 K/ps, with its pressure corrected to DFT's, to 45% of their starting temperature, and then to 300 K in a few ps. VASP, in r²SCAN at one k-point, without spin, then relaxed each glass's atoms and volume at 0 K. So fast a quench leaves more disorder than a real glass has, and the composition may really crystallise or unmix.", "cell": "Number 2 of 6. One cell's values scatter about the glass's.", "atoms_in_the_cell": {"B": 36, "W": 51, "Zr": 13}, "structure": {"method": "A learned potential's quench, relaxed in r²SCAN by VASP.", "cubic_cell_side_angstrom": 11.035, "positions_angstrom": {"B": [[1.14, 1.37, 8.6], [1.87, 9.79, 2.72], [5.27, 1.36, 8.29], [8.27, 11.02, 6.71], [8.28, 4.8, 9.78], [0.52, 4.69, 7.24], [3.57, 3.91, 6.23], [3.45, 10.19, 6.63], [0.43, 8.29, 7.99], [9.25, 3.22, 9.93], [9.77, 9.8, 0.37], [1.31, 1.12, 4.78], [6.48, 7.46, 5.66], [7.91, 10.27, 2.97], [5.14, 9.3, 1.98], [3.07, 7.25, 4.81], [7.22, 4.98, 8.07], [6.65, 1.82, 11.0], [4.12, 0.02, 5.15], [9.1, 2.4, 2.32], [6.23, 7.76, 9.36], [1.02, 4.69, 3.59], [2.14, 3.77, 7.19], [6.31, 5.68, 1.26], [0.16, 8.99, 6.12], [10.37, 6.82, 1.46], [5.33, 1.39, 9.92], [1.18, 1.38, 1.42], [5.87, 2.37, 7.1], [6.46, 4.08, 5.36], [2.44, 5.16, 10.2], [6.87, 9.57, 1.7], [4.12, 3.31, 2.64], [3.02, 3.57, 10.42], [9.3, 10.54, 9.85], [1.66, 10.85, 1.34]], "W": [[10.34, 4.6, 5.16], [1.51, 6.57, 0.71], [10.53, 2.41, 0.52], [1.76, 8.89, 9.63], [3.25, 9.53, 0.64], [1.88, 5.39, 5.66], [1.14, 3.43, 9.21], [10.37, 5.14, 10.64], [3.11, 5.64, 3.23], [6.17, 5.46, 10.04], [1.02, 6.21, 8.81], [9.62, 9.53, 7.92], [8.96, 8.56, 1.96], [7.07, 8.86, 7.44], [8.06, 2.58, 6.44], [9.79, 1.4, 8.61], [5.89, 4.62, 3.14], [8.42, 6.83, 8.72], [10.17, 4.67, 2.22], [1.26, 10.52, 7.63], [5.66, 7.83, 0.46], [7.71, 5.71, 5.99], [2.07, 9.98, 4.91], [5.74, 10.51, 3.68], [10.37, 0.24, 5.8], [0.36, 2.51, 6.56], [7.01, 2.94, 9.14], [0.32, 0.02, 10.52], [3.43, 8.21, 2.82], [7.86, 3.74, 0.8], [7.67, 9.1, 10.38], [10.3, 7.98, 10.21], [3.66, 7.06, 9.71], [8.16, 3.6, 3.94], [4.81, 8.79, 5.48], [7.3, 0.32, 8.9], [9.49, 4.3, 7.94], [2.58, 3.17, 4.4], [10.35, 6.84, 6.71], [8.97, 6.44, 3.62], [8.21, 0.86, 4.41], [4.73, 5.61, 5.45], [8.25, 6.44, 0.52], [4.11, 5.62, 0.87], [4.95, 3.13, 0.36], [5.57, 6.68, 7.65], [5.51, 10.95, 0.48], [0.6, 8.82, 1.26], [5.19, 2.34, 4.91], [6.04, 0.16, 6.44], [0.04, 2.51, 3.58]], "Zr": [[8.61, 8.97, 5.08], [1.89, 3.64, 1.42], [4.14, 4.27, 8.5], [2.67, 7.8, 7.06], [2.89, 1.19, 10.41], [10.62, 10.9, 2.79], [6.38, 1.87, 2.41], [3.17, 0.91, 2.84], [3.2, 1.56, 6.94], [6.25, 7.41, 3.2], [4.65, 9.82, 8.84], [0.56, 7.42, 3.87], [8.44, 0.61, 0.71]]}}, "density": {"method": "The volume that VASP's r²SCAN gave after the learned potential's quench.", "known_error": "Against 31 measured amorphous metals it was 3% high on average, and its root-mean-square error in a change was 9%.", "g_per_cm3": 13.5}, "resistivity": {"method": "Calculated by the Kubo–Greenwood formula, in r²SCAN without spin, by our plane-wave PAW DFT code, at 500 eV on a shifted 3×3×3 mesh. The formula's delta function is broadened to a half-width of 0.1 eV at 1/e of its height. The conductivity is averaged over the axes. The structure is VASP's relaxed one, with no thermal motion, so the temperature enters only by the Fermi function. Spin–orbit coupling, localisation beyond the cell, and a real sample's impurities, voids and surfaces are left out.", "known_error": "It narrowly missed our bar on 93 measured amorphous metals with under 40% of Mn, Fe and Co. It was about 10% low on average, and the root-mean-square error of the logarithm was 26% (32% among films), against 53% for one constant. By a split made afterwards, the 71 that are based on transition metals give 21% against 28%, with 83% of clearly different pairs in the right order, where our bar is 85%. All ten that measure over 300 µΩ cm came out at 0.4 to 0.7 of that. Only one of the 93 held nitrogen, and none was a boride or phosphide of an early transition metal.", "cautions": ["Some of these results are doubtful; see the notes after them."], "at_300_k_microohm_cm": 203.0, "at_other_broadenings_microohm_cm": {"0.05 eV": 217.0, "0.2 eV": 195.0, "0.4 eV": 175.0}, "notes_on_the_results": {"cautions": ["In this cell, the program found no broadening at which the conductivity is level at 300 K.", "The ten checked alloys that were calculated at over 200 µΩ cm came out at 0.5 to 1.4 of their measured values, and mostly too low."]}}, "density_of_states": {"method": "Our sums over the same levels, in r²SCAN without spin, by our plane-wave PAW DFT code, each broadened by exp(−x²/s²) with s = 0.15 eV, and counting both spins.", "known_error": "It wasn't checked against measurements. A measured Sommerfeld coefficient is larger than the bare one, by the electrons' coupling to vibrations and spins.", "at_the_fermi_level_per_ev_and_atom": 0.42}, "run_times": ["r²SCAN ground state and Kubo–Greenwood sums in our DFT code (100 atoms): 171 s on 16 vCPUs (AMD EPYC)."]}